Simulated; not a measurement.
{"formula": "La3CrWO6S3", "space_group": "P6_3/m", "property": "effective masses", "method": {"name": "r²SCAN without spin–orbit coupling or phonons, as the bare bands' conductivity masses, averaged over each edge's carriers at 300 K", "program": "The DFT code and BoltzTraP2 26.3.1", "known_error": "We have no test on magnets or on bands as narrow as its electrons', whose masses depend strongly on the functional, and whose real carriers often hop as small polarons."}, "notes": ["A carrier's mass is the harmonic mean over directions.", "The distance to the next band is the least at one k-point, among the states within 0.1 eV of the edge.", "Spin–orbit coupling on its heavy atoms can change the masses markedly.", "The moments are held in their order, which a real crystal may have lost at 300 K. Another order, even of nearly the same energy, can halve or double a heavy mass.", "The remaining notes are on the crystal's structure and ground state.", "r²SCAN can choose the wrong magnetic order, or give one to a crystal that really has none."], "caution": "The crystal's structure or ground state is in some doubt; see the notes after the results.", "structure": {"cell": {"a": 9.455, "c": 5.553}, "sites": [["La", "6h", 0.4081, 0.0889, 0.25], ["Cr", "2b", 0, 0, 0], ["W", "2c", "1/3", "2/3", 0.25], ["O", "12i", 0.1631, 0.5284, 0.0265], ["S", "6h", 0.0442, 0.8199, 0.25]], "relaxed_in": "r²SCAN", "starting_structure": "a calculated one from the Materials Project"}, "values": {"electron_mass_mₑ": 9.4, "electron_masses_by_direction_mₑ": {"in the ab plane": 28, "along c": 4.1}, "electron_density_of_states_mass_mₑ": 16, "effective_density_of_conduction_states_at_300_K_per_cm3": 1.7e+21, "conduction_bottom_at": "M", "distance_to_the_next_conduction_band_of_its_spin_eV": 0.0, "hole_mass_mₑ": 2.0, "hole_masses_by_direction_mₑ": {"in the ab plane": 6.9, "along c": 0.82}, "hole_density_of_states_mass_mₑ": 2.2, "effective_density_of_valence_states_at_300_K_per_cm3": 8.2e+19, "valence_top_at": "Γ", "distance_to_the_next_valence_band_of_its_spin_eV": 0.35}, "ground_state": {"method": "r²SCAN", "program": "dft", "energy_above_hull_meV_per_atom": 0, "magnetic_order": "antiferromagnetic"}, "notes_on_the_results": {"notes": ["The remaining notes are on the crystal's structure and ground state.", "Without a U, the gap in r²SCAN of a compound with moments on an open d shell can be several times too narrow."]}, "run_times": {"this_property": ["r²SCAN single point with band energies, 5 runs (28 atoms, 112 k-points, spin-polarised): from 47 s (bands at 37 k-points) to 1.9 min (bands at 320 k-points) on 16 vCPUs, summing to 6.7 min.", "BoltzTraP2, band interpolation and Boltzmann transport (28 atoms, 14 bands, 351 irreducible k-points): 5 s on 4 vCPUs (AMD EPYC).", "Together these used 1.8 vCPU-hours."]}}